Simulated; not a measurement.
{"title": "Si₂H₆(g) → Si₂H₅* + H*, at two top atoms that face each other across a trough (bare Si and bare Si) on otherwise H-covered Si(110)", "sort": "dissociative adsorption", "process": "epitaxy on Si from the vapour, or its doping, pretreatment or contamination", "equation": "Si₂H₆(g) → Si₂H₅* + H*", "surface": "H-covered Si(110): unreconstructed. Each dangling bond bears H, except at the reacting site. The site is two top atoms that face each other across a trough (Si and Si), which are bare. What it costs to uncover a site isn't counted. In the equation, * marks a group on the surface.", "molecules": ["disilane"], "series": [{"series": "dissociative adsorption, as the site changes (reaction: Si₂H₆(g) → Si₂H₅* + H*; crystal: Si; face: (110); cover of the other sites: H)", "what_changes": "the site", "here": "at two top atoms that face each other across a trough (bare Si and bare Si)"}, {"series": "dissociative adsorption, as the reaction changes (crystal: Si; face: (110); cover of the other sites: H; at two top atoms that face each other across a trough (bare Si and bare Si))", "what_changes": "the reaction", "here": "Si₂H₆(g) → Si₂H₅* + H*"}], "method": {"slab": "The slab has 5 atomic layers, and was built at the bulk's r²SCAN+rVV10 lattice constants. Its lowest layer is held, as is the underside's ending of H. The top's reconstruction and cover were chosen, and weren't tested against others. For this record DFT relaxed all but the 24 held atoms of the slab's 82 (Si₆₀H₂₂), in a periodic cell of 11.53 by 10.87 Å at 90° (1.25 nm²) that is 27.5 Å high.", "dft": "Plane-wave PAW DFT in our DFT code, with a cutoff of 510 eV (around which the plane waves fade out), a 2×2 mesh of k-points shifted from Γ by 0.5 and 0.5 of a step, Gaussian smearing of 0.02 eV and a dipole correction. Each gas is one molecule in a box, at the same cutoff. Structures were converged on r²SCAN+rVV10's own forces, to 0.03 eV/Å unless a doubt says otherwise, by our optimiser, in which a learned potential only chooses the next point. Each energy is then a single point with a search for lower electronic states, magnetic ones included. The values in HSE06-D3(BJ), rev-vdW-DF2 and RPBE are such single points on r²SCAN+rVV10's structures, and not those methods' own minima or saddles. RPBE has no dispersion term, so can put a state that dispersion binds, as it does a large adsorbed molecule, far too high.", "search": "Paths were searched with the potential PET-MAD (PET-MAD-S 1.6, learned from r²SCAN without spin), with D3(BJ) added. From 2 choices of reacting atoms it relaxed 112 poses with the bonds half made, tried to climb from 16 of them to saddles, and drove the bonds from 10 other starts, and found 10 paths, repeats included. 3 of the lowest paths were then tried in DFT. The record gives one that runs downhill from the gas if there is one, and otherwise the lowest, preferring those without side reactions. Each saddle has a negative curvature in DFT, and was followed down on both sides. A lower path, or another reaction altogether, may exist. Any barrier between the gas and the path's start wasn't searched for in DFT.", "zero_point_terms": "They are harmonic, from the vibrations of 20 atoms at and around the reacting bonds, with all the others held. Each is for r²SCAN+rVV10's own states, and needn't suit a method whose value is between others."}, "known_errors": ["This sort of step missed our check against measurements. Against 3 measured activation energies of hydrides' and HCl's sticking on Si(001) and Ge(001), with zero-point terms added and the lowest of our mechanisms for each, r²SCAN+rVV10 was off by 0.33 eV on average (98% of their mean size), and too low in each. On the same structures the error was 0.26 eV (77%) in HSE06-D3(BJ), 0.21 eV (62%) in rev-vdW-DF2, 0.19 eV (57%) in RPBE. An apparent activation energy of sticking is only a rough measure of the saddle's energy from the gas.", "In 94 random steps of this kind, a second search with two to four times the tries found a path more than 0.1 eV lower, or one with no barrier, in 6, where barriers averaged 1.0 eV. Six slower ones hadn't ended, and neither search can find a mechanism that wasn't among its routes.", "On our structures, mostly of non-metals, VASP's single points repeated 133 of r²SCAN+rVV10's barriers to 0.008 eV on average (1% of their mean size), and 159 reaction energies to 0.012 eV (1%). A finer k-mesh moved such values by under 0.01 eV on average (under 1%), and by 0.17 eV at most.", "Energies are electronic ones, extrapolated to no smearing, with no zero-point, thermal or entropy terms and no spin–orbit coupling. They hold for this slab and coverage, and the slab's size wasn't varied for this case."], "doubts": ["Some of these results are doubtful; see the notes after them."], "reacting_bonds": {"site_and_mechanism": "Si₂H₅ goes to a surface Si atom and H to the other", "bonds_to_form": ["Si84–Si8", "H85–Si5"], "bonds_to_break": ["Si84–H85"]}, "outcome": "One saddle was found on the path.", "values": [{"quantity": "barrier", "definition": "The energy of the saddle less that of intermediate 1.", "eV": {"r²SCAN+rVV10": 0.15, "HSE06-D3(BJ)": 0.1, "rev-vdW-DF2": 0.04, "RPBE": 0.28}, "agreement": "The slab's 3 methods with dispersion span 0.11 eV, or 73% of r²SCAN+rVV10's value.", "zero_point_term_to_add_eV": {"r²SCAN+rVV10": -0.06}}, {"quantity": "saddle's energy from the gas", "definition": "The energy of the saddle less that of the reactants apart. It's negative where the saddle lies below the gas's level.", "eV": {"r²SCAN+rVV10": -0.11, "HSE06-D3(BJ)": -0.32, "rev-vdW-DF2": -0.23, "RPBE": 0.45}, "agreement": "The slab's 3 methods with dispersion agree on the sign, and span 0.21 eV, or 191% of r²SCAN+rVV10's value. RPBE, without dispersion, has the opposite sign to r²SCAN+rVV10.", "zero_point_term_to_add_eV": {"r²SCAN+rVV10": -0.06}}, {"quantity": "reverse barrier", "definition": "The energy of the saddle less that of the path's end.", "eV": {"r²SCAN+rVV10": 2.35, "HSE06-D3(BJ)": 2.35, "rev-vdW-DF2": 2.22, "RPBE": 2.22}, "agreement": "The slab's 3 methods with dispersion span 0.13 eV, or 6% of r²SCAN+rVV10's value.", "zero_point_term_to_add_eV": {"r²SCAN+rVV10": -0.11}}, {"quantity": "largest rise", "definition": "Each method's own largest rise from one state to a later one, between the reactants and the products, among the states that it calculated. In r²SCAN+rVV10 it's from intermediate 1 to the saddle.", "eV": {"r²SCAN+rVV10": 0.15, "HSE06-D3(BJ)": 0.1, "rev-vdW-DF2": 0.04, "RPBE": 0.45}, "agreement": "The slab's 3 methods with dispersion span 0.11 eV, or 73% of r²SCAN+rVV10's value.", "zero_point_term_to_add_eV": {"r²SCAN+rVV10": -0.06}}, {"quantity": "adsorption energy", "definition": "The energy of intermediate 1 less that of the reactants apart. It's negative where the gas binds, before it reacts. Only places near the reacting sites were searched.", "eV": {"r²SCAN+rVV10": -0.26, "HSE06-D3(BJ)": -0.42, "rev-vdW-DF2": -0.28, "RPBE": 0.17}, "agreement": "The slab's 3 methods with dispersion agree on the sign, and span 0.16 eV, or 62% of r²SCAN+rVV10's value. RPBE, without dispersion, has the opposite sign to r²SCAN+rVV10.", "zero_point_term_to_add_eV": {"r²SCAN+rVV10": 0.0}}, {"quantity": "reaction energy", "definition": "The energy of the path's end less that of the reactants apart. It's negative where the step releases energy. The product is the minimum in which this path ends, and may not be the lowest.", "eV": {"r²SCAN+rVV10": -2.46, "HSE06-D3(BJ)": -2.67, "rev-vdW-DF2": -2.45, "RPBE": -1.77}, "agreement": "The slab's 3 methods with dispersion agree on the sign, and span 0.22 eV, or 9% of r²SCAN+rVV10's value. RPBE, without dispersion, has the same sign as r²SCAN+rVV10.", "zero_point_term_to_add_eV": {"r²SCAN+rVV10": 0.06}}], "rate_constants": {"about": "log₁₀ of rates in s⁻¹ over one saddle at one site, by harmonic transition-state theory. Each takes its method's energies, and r²SCAN+rVV10's quantum vibrations of the atoms that the zero-point terms cover, with those under 50 cm⁻¹ raised to that. The spread is that of the methods with dispersion. It isn't the whole error, since tunnelling, other paths, anharmonic motion and the other atoms' entropy are left out. None is given where a barrier is too low for the theory, or from a molecule that the method binds by under 3kT. They haven't been checked against measurements, and aren't rates of growth or etching.", "tables": [{"of": "From the gas over the saddle. It's for a free site and an ideal gas at 1 Torr, and holds while adsorbed molecules mostly desorb again. None is given where they would mostly fill the site.", "rates": [{"celsius": 400, "log10_per_second": {"r²SCAN+rVV10": 3.3, "HSE06-D3(BJ)": null, "rev-vdW-DF2": 4.2, "RPBE": -0.9}}, {"celsius": 600, "log10_per_second": {"r²SCAN+rVV10": 3.2, "HSE06-D3(BJ)": 4.5, "rev-vdW-DF2": 3.9, "RPBE": 0.0}, "spread_in_decades": 1.3}, {"celsius": 800, "log10_per_second": {"r²SCAN+rVV10": 3.2, "HSE06-D3(BJ)": 4.2, "rev-vdW-DF2": 3.8, "RPBE": 0.6}, "spread_in_decades": 1.0}, {"celsius": 1000, "log10_per_second": {"r²SCAN+rVV10": 3.3, "HSE06-D3(BJ)": 4.1, "rev-vdW-DF2": 3.7, "RPBE": 1.0}, "spread_in_decades": 0.8}]}, {"of": "From intermediate 1 over the saddle. The molecule can desorb instead, so this doesn't rank gases by how readily they react.", "rates": [{"celsius": 400, "log10_per_second": {"r²SCAN+rVV10": 11.0, "HSE06-D3(BJ)": 11.3, "rev-vdW-DF2": null, "RPBE": null}}, {"celsius": 600, "log10_per_second": {"r²SCAN+rVV10": 11.1, "HSE06-D3(BJ)": 11.4, "rev-vdW-DF2": null, "RPBE": null}}, {"celsius": 800, "log10_per_second": {"r²SCAN+rVV10": null, "HSE06-D3(BJ)": 11.4, "rev-vdW-DF2": null, "RPBE": null}}, {"celsius": 1000, "log10_per_second": {"r²SCAN+rVV10": null, "HSE06-D3(BJ)": 11.5, "rev-vdW-DF2": null, "RPBE": null}}]}, {"of": "Backwards from the path's end over the saddle.", "rates": [{"celsius": 400, "log10_per_second": {"r²SCAN+rVV10": -3.0, "HSE06-D3(BJ)": -3.1, "rev-vdW-DF2": -2.1, "RPBE": -2.1}, "spread_in_decades": 1.0}, {"celsius": 600, "log10_per_second": {"r²SCAN+rVV10": 0.9, "HSE06-D3(BJ)": 0.9, "rev-vdW-DF2": 1.6, "RPBE": 1.6}, "spread_in_decades": 0.7}, {"celsius": 800, "log10_per_second": {"r²SCAN+rVV10": 3.4, "HSE06-D3(BJ)": 3.4, "rev-vdW-DF2": 4.0, "RPBE": 4.0}, "spread_in_decades": 0.6}, {"celsius": 1000, "log10_per_second": {"r²SCAN+rVV10": 5.1, "HSE06-D3(BJ)": 5.1, "rev-vdW-DF2": 5.6, "RPBE": 5.6}, "spread_in_decades": 0.5}]}]}, "notes": ["Where two minima follow each other on the path, the saddle between them wasn't located. They can differ in conformation or in bonding.", "In the potential, 7 of the 10 paths that were found reached the product with no saddle."], "states": {"about": "All of these are r²SCAN+rVV10's, unless a key names another method. An atom's number is its place in the cell, and a bonded neighbour is any atom within about 1.3 times the sum of the covalent radii, which at a saddle can be a mere contact. Energies count from the surface before the step, with any arriving gas far away. An imaginary wavenumber is from DFT's curvature along a direction that the optimiser's model gave, so its size is a lower limit. Stiff vibrations are the harmonic ones above 1300 cm⁻¹, of the atoms around the reacting bonds alone. Bader's charges are left out where their basins were doubtful, and on a slab with covalent bonds between like atoms, where their signs can mislead. Löwdin's are on another scale, and are too positive by the electrons that their orbitals miss, as their mean shows. Atoms' moments are Hirshfeld's. A slab's gap and edges are those of the whole thin slab at its k-points, surface states and underside included, so they aren't the material's own. Those points omit Γ, so they can overstate even the slab's gap, and serve only to compare states. Where a molecule has no bound empty level, its LUMO is a state of its box. The dipole is the whole cell's, and is positive where its positive end is on top.", "in_order": [{"state": "the surface before the step", "is": "a minimum", "stiff_vibrations_per_cm": [2148, 2149, 2152, 2157], "bonded_neighbours_Å": {"Si5": "Si2 2.33, Si17 2.33, Si3 2.33", "Si8": "Si11 2.33, Si20 2.33, Si10 2.33"}, "loewdin_charges_e": {"Si5": 0.02, "Si8": 0.02, "mean of all atoms": 0.04}, "moments_muB": {"cell": 0.0, "Si8": -0.57, "Si5": 0.57}, "gap_eV": {"r²SCAN+rVV10": 1.21, "HSE06-D3(BJ)": 1.55}, "band_edges_from_the_vacuum_eV": {"r²SCAN+rVV10": {"highest_filled": -5.09, "lowest_empty": -3.88}, "HSE06-D3(BJ)": {"highest_filled": -5.27, "lowest_empty": -3.73}}, "dipole_e_Å": -0.02}, {"state": "the arriving gas", "is": "a molecule of Si₂H₆", "lengths_Å": {"Si84–H85": 1.48}, "stiff_vibrations_per_cm": [2209, 2214, 2215, 2216, 2224, 2225], "bonded_neighbours_Å": {"Si84": "H87 1.48, H86 1.48, H85 1.48, Si83 2.34", "H85": "Si84 1.48"}, "loewdin_charges_e": {"Si84": 0.4, "H85": -0.07, "mean of all atoms": 0.05}, "homo_lumo_gap_eV": {"r²SCAN+rVV10": 7.19, "HSE06-D3(BJ)": 7.45}}, {"state": "the path's start", "is": "a minimum", "energy_eV": -0.25, "lengths_Å": {"Si84–Si8": 3.97, "H85–Si5": 3.11, "Si84–H85": 1.49}}, {"state": "intermediate 1", "is": "a minimum", "energy_eV": -0.26, "lengths_Å": {"Si84–Si8": 3.89, "H85–Si5": 3.09, "Si84–H85": 1.49}, "bonded_neighbours_Å": {"Si5": "Si2 2.33, Si17 2.33, Si3 2.33", "Si8": "Si11 2.33, Si10 2.33, Si20 2.33", "Si84": "H86 1.49, H85 1.49, H87 1.49, Si83 2.34", "H85": "Si84 1.49"}, "loewdin_charges_e": {"Si5": 0.02, "Si8": 0.01, "Si84": 0.37, "H85": -0.08, "mean of all atoms": 0.04}, "moments_muB": {"cell": 0.0, "Si5": 0.55, "Si8": -0.54}, "gap_eV": {"r²SCAN+rVV10": 1.11, "HSE06-D3(BJ)": 1.45}, "dipole_e_Å": -0.01}, {"state": "the saddle", "is": "a saddle", "energy_eV": -0.11, "lengths_Å": {"Si84–Si8": 3.11, "H85–Si5": 2.13, "Si84–H85": 1.58}, "angles_deg": {"H85–Si84–Si8": 68, "Si84–H85–Si5": 155}, "imaginary_wavenumber_per_cm": 426, "bonded_neighbours_Å": {"Si5": "Si17 2.33, Si2 2.33, Si3 2.34", "Si8": "Si11 2.33, Si20 2.33, Si10 2.34", "Si84": "H86 1.49, H87 1.50, H85 1.58, Si83 2.34", "H85": "Si84 1.58"}, "loewdin_charges_e": {"Si5": 0.06, "Si8": 0.0, "Si84": 0.32, "H85": -0.08, "mean of all atoms": 0.04}, "moments_muB": {"cell": 0.0, "Si8": -0.39, "Si5": 0.38}, "gap_eV": {"r²SCAN+rVV10": 0.84, "HSE06-D3(BJ)": 1.1}, "dipole_e_Å": -0.05}, {"state": "the path's end", "is": "a minimum", "energy_eV": -2.46, "lengths_Å": {"Si84–Si8": 2.37, "H85–Si5": 1.49, "Si84–H85": 3.25}, "bonded_neighbours_Å": {"Si5": "H85 1.49, Si3 2.34, Si2 2.35, Si17 2.35", "Si8": "Si10 2.34, Si11 2.35, Si20 2.36, Si84 2.37", "Si84": "H87 1.48, H86 1.49, Si83 2.35, Si8 2.37", "H85": "Si5 1.49"}, "loewdin_charges_e": {"Si5": 0.14, "Si8": 0.0, "Si84": 0.24, "H85": -0.05, "mean of all atoms": 0.04}, "gap_eV": {"r²SCAN+rVV10": 2.05, "HSE06-D3(BJ)": 2.48}, "dipole_e_Å": -0.02}]}, "structures": {"about": "Positions in Å of the reacting groups and the atoms that hold them, with the vacuum along +z. The slab is periodic in its plane, so two bonded atoms may be printed a cell apart. The minima and saddles are r²SCAN+rVV10's.", "the path's start": "Si2 3.84 1.38 14.89; Si3 7.69 1.37 14.89; Si5 5.77 2.68 14.81; Si8 3.84 6.82 14.83; Si10 1.92 8.13 14.89; Si11 5.77 8.13 14.90; Si17 5.77 4.09 12.96; Si20 3.84 5.43 12.96; Si83 2.59 6.04 18.87; Si84 4.62 5.03 18.29; H85 4.40 3.93 17.31; H86 5.55 6.02 17.69; H87 5.26 4.46 19.50; H88 1.94 6.66 17.70; H89 1.67 5.02 19.45; H90 2.83 7.10 19.89", "the saddle": "Si2 3.84 1.38 14.88; Si3 7.67 1.41 14.91; Si5 5.74 2.72 14.84; Si8 3.87 6.78 14.88; Si10 1.94 8.10 14.91; Si11 5.77 8.13 14.88; Si17 5.76 4.08 12.95; Si20 3.84 5.44 12.97; Si83 2.73 5.45 18.38; Si84 4.82 5.17 17.37; H85 5.07 4.37 16.02; H86 5.62 6.41 17.49; H87 5.50 4.18 18.27; H88 1.87 6.45 17.69; H89 1.99 4.17 18.48; H90 2.99 5.94 19.77", "the path's end": "Si2 3.85 1.38 14.90; Si3 7.71 1.34 14.86; Si5 5.80 2.69 14.87; Si8 3.82 6.81 14.93; Si10 1.92 8.17 14.85; Si11 5.75 8.15 14.87; Si17 5.77 4.08 12.98; Si20 3.84 5.43 13.02; Si83 1.92 6.20 18.42; Si84 3.83 5.83 17.09; H85 5.90 3.55 16.08; H86 4.98 6.47 17.79; H87 4.07 4.37 17.09; H88 1.25 7.48 18.12; H89 0.95 5.09 18.24; H90 2.36 6.22 19.84"}, "notes_on_the_results": {"doubts": ["One of the potential's lowest adsorbed complexes reacted as DFT relaxed it, by this step or another, so there may be a way with no barrier, or a deeper well before the saddle."]}, "run_times": ["relaxations with the learned potential PET-MAD and D3(BJ) (82 atoms): 25 s on 8 vCPUs (AMD EPYC).", "r²SCAN+rVV10 relaxation in our DFT code, with the learned potential PET-MAD choosing the steps, 8 runs (82 to 90 atoms): 34 to 359 s each on 16 vCPUs (AMD EPYC).", "r²SCAN+rVV10 single point in our DFT code, with a search for lower electronic states, 12 runs (82 to 90 atoms): 85 to 210 s each on 16 vCPUs (AMD EPYC, Intel Xeon).", "search for the step's paths with the learned potential PET-MAD and D3(BJ) (90 atoms): 1,462 s on 16 vCPUs (AMD EPYC).", "r²SCAN+rVV10 relaxation of a molecule in our DFT code, with the learned potential PET-MAD choosing the steps (8 atoms): 16 s on 8 vCPUs (AMD EPYC).", "r²SCAN+rVV10 single point of a molecule in our DFT code, with a search for lower electronic states (8 atoms): 25 s on 8 vCPUs (AMD EPYC).", "r²SCAN+rVV10 search for saddles and their ends in our DFT code, with the learned potential PET-MAD choosing the steps (90 atoms): 5,114 s on 16 vCPUs (AMD EPYC).", "rev-vdW-DF2 single point of a molecule in our DFT code, with a search for lower electronic states (8 atoms): 11 s on 8 vCPUs (AMD EPYC).", "RPBE single point of a molecule in our DFT code, with a search for lower electronic states (8 atoms): 6 s on 8 vCPUs (AMD EPYC).", "HSE06-D3(BJ) single point of a molecule in our DFT code, with a search for lower electronic states (8 atoms): 13 s on 8 vCPUs (AMD EPYC).", "rev-vdW-DF2 single point in our DFT code, with a search for lower electronic states (82 atoms): 79 s on 16 vCPUs (AMD EPYC).", "RPBE single point in our DFT code, with a search for lower electronic states (82 atoms): 82 s on 16 vCPUs (AMD EPYC).", "HSE06-D3(BJ) single point in our DFT code, with a search for lower electronic states (82 atoms): 15 s on one H200.", "rev-vdW-DF2 single points on 3 structures in our DFT code, with a search for lower electronic states (90 atoms): 287 s on 16 vCPUs (AMD EPYC).", "RPBE single points on 3 structures in our DFT code, with a search for lower electronic states (90 atoms): 152 s on 16 vCPUs (AMD EPYC).", "HSE06-D3(BJ) single points on 3 structures in our DFT code, with a search for lower electronic states (90 atoms): 46 s on one H200.", "r²SCAN+rVV10 force constants by finite differences in our DFT code, 4 runs (82 to 90 atoms): 1,268 to 5,604 s each on 16 vCPUs (AMD EPYC, Intel Xeon).", "r²SCAN+rVV10 force constants by finite differences in our DFT code (8 atoms): 80 s on 8 vCPUs (AMD EPYC)."]}